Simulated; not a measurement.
{"formula": "CrPd6Au5", "space_group": "P2/m", "property": "magnetic ground state among collinear orders", "method": {"name": "r²SCAN", "program": "dft", "known_error": "On metals of V to Ni other than oxides and halides in our tests, it told rightly whether a magnet has a net moment or is an antiferromagnet in 82 of 96, made strong magnets' net moments 14% too large on average, and gave moments to 13 of 22 that have no magnetic order. Its competing phases and elements may have used any of our builds. Put on one zero, their energies agreed within 0.13 meV per atom in nine of ten, but about one magnetic run in fifty ended in another state."}, "notes": ["The moments are spins alone, and a site's is that within a sphere whose radius is about 0.4 of its atom's shortest bond.", "The values with spin–orbit coupling rest on a further run, with no atom moved and the spins started along c. All the others leave it out.", "r²SCAN puts the magnetic metals Cr, Fe and Co too low in energy beside many of their compounds, so one that has been made can seem unstable, most of all where that element is among its competing phases.", "Plain r²SCAN's moments in the antiferromagnetic metals that we tested were about right where the measured ones are large, but 1 to 2 μB too high where those are about 2 μB or less. Plain r²SCAN also gives moments, small or large, to many metals that have no magnetic order."], "caution": "Some of these results are doubtful; see the notes after them.", "values": {"magnetic_order": "antiferromagnetic", "kind_of_order_is_decided_in_this_method": true, "net_moment_μB_per_formula_unit": 0.0, "site_moments_μB": {"Cr": [3.49, -3.49]}, "with_spin_orbit": {"sizes_of_spin_moments_μB": {"Cr": 3.49}}, "without_it_on_the_same_k_points": {"sizes_of_spin_moments_μB": {"Cr": 3.49}}, "list_of_orders": [{"order": "the ground state's order (spins opposed in all of the Cr–Cr pairs at 4.83 Å, none at 5.74 Å and all at 6.90 Å)", "energy_meV_per_magnetic_atom": -22}, {"order": "spins opposed in none of the Cr–Cr pairs at 4.83 Å, all at 5.74 Å and all at 6.90 Å", "energy_meV_per_magnetic_atom": -4.9}, {"order": "spins opposed in all of the Cr–Cr pairs at 4.83 Å, all at 5.74 Å and all at 6.90 Å", "energy_meV_per_magnetic_atom": -4.5}, {"order": "spins opposed in all of the Cr–Cr pairs at 4.83 Å, all at 5.74 Å and none at 6.90 Å", "energy_meV_per_magnetic_atom": -2.1}, {"order": "parallel spins", "energy_meV_per_magnetic_atom": 0}]}, "structure": {"cell": {"a": 4.842, "b": 5.717, "c": 6.915, "beta": 91.81}, "sites": [["Cr", "1a", 0, 0, 0], ["Pd", "2j", 0.5, 0.245, 0], ["Pd", "4o", 0.1633, 0.2467, 0.3281], ["Au", "1b", 0, 0.5, 0], ["Au", "2m", 0.332, 0, 0.6683], ["Au", "2n", 0.3355, 0.5, 0.667]], "relaxed_in": "r²SCAN", "starting_structure": "a calculated one from the Alexandria database"}, "ground_state": {"method": "r²SCAN", "program": "dft", "energy_above_hull_meV_per_atom": 15}, "notes_on_the_results": {"notes": ["By their coarse meshes of k-points, the list's energies can be several meV off.", "Another structure of this formula, one built by analogy with a form of Pd₆Au₅Ge, in space group Immm, lies 6 meV per atom below the crystal.", "Spins are opposed in all of the Cr–Cr pairs at 4.84 Å and in none at 5.72 Å. The spins form alternating (1 0 −1) layers, 4.0 Å apart.", "This is the lowest state found from eight collinear starts. The list's distances and energies, per Cr, are from rougher runs with fewer k-points, on the structure relaxed from parallel spins. With the two compared states relaxed and with the full k-points, this state lies 16.6 meV per Cr below parallel spins. The list leaves out further states, from +2.2 up."]}}